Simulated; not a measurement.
{"series": "Loss of iBu from Al(iBu)Z2 as a radical, in the gas", "what_changes": "the ligand Z, which stays", "about": "These values are gathered from the members' own records, and the series may have further members that aren't given here. A pair of members is compared in the methods that have both. The methods disagree on it if two put it in opposite orders, each by more than any stated margin, and it's otherwise too close to tell if one is within that margin. Signs are counted likewise. A percentage is null where the mean size is within the margin. Agreement between methods doesn't show that they're right.", "quantities": [{"quantity": "the reaction's enthalpy at 298 K, in kJ/mol", "methods_and_checks": ["Single points, in Gaussian bases, on PBE0-D3(BJ) structures, with shared vibrational and spin–orbit terms. CCSD(T) is in a triple-zeta basis, with MP2's correction to quadruple zeta. A member may never have been made. The check that follows covers only the members that are marked as within it. On 36 measured main-group bond enthalpies (nearly all to H, halogens or alkyls, and none of them to Ga or In), ωB97M-V is off by a mean of 10 kJ/mol (3.1%), and passes the marks that were set beforehand."], "members": [{"member": "AlH2(iBu) (Z = H)", "ωB97M-V": 334.9, "PBE0-D3(BJ)": 310.4, "r²SCAN-D4": 297.1, "ωB97M(2)": 331.4, "CCSD(T)": 324.6}, {"member": "AlMe2(iBu) (Z = Me)", "ωB97M-V": 338.8, "PBE0-D3(BJ)": 312.0, "r²SCAN-D4": 299.8, "ωB97M(2)": 335.0, "CCSD(T)": 329.2}, {"member": "Al(iBu)3 (Z = iBu, isobutyl)", "ωB97M-V": 343.8, "PBE0-D3(BJ)": 314.0, "r²SCAN-D4": 301.8, "ωB97M(2)": 337.7, "CCSD(T)": 331.4}, {"member": "Al(iBu)Cl2 (Z = Cl)", "ωB97M-V": 343.1, "PBE0-D3(BJ)": 319.3, "r²SCAN-D4": 304.9, "ωB97M(2)": 338.8, "CCSD(T)": 334.6}], "agreement": {"margin": 4.0, "all methods": {"on_each_member's_sign": {"agree": 4, "disagree": 0}, "on_each_pair's_order": {"agree": 1, "disagree": 0, "too_close_to_tell": 5}}, "PBE0-D3(BJ) against ωB97M-V": {"on_each_member's_sign": {"agree": 4, "disagree": 0}, "on_each_pair's_order": {"agree": 2, "disagree": 0, "too_close_to_tell": 4}, "mean_difference": -26.2, "mean_absolute_difference_as_percent_of_the_mean_size": 7.7, "mean_absolute_difference_in_changes_between_members_as_percent_of_their_mean_size": 65.5}, "r²SCAN-D4 against ωB97M-V": {"on_each_member's_sign": {"agree": 4, "disagree": 0}, "on_each_pair's_order": {"agree": 3, "disagree": 0, "too_close_to_tell": 3}, "mean_difference": -39.2, "mean_absolute_difference_as_percent_of_the_mean_size": 11.5, "mean_absolute_difference_in_changes_between_members_as_percent_of_their_mean_size": 43.2}, "ωB97M(2) against ωB97M-V": {"on_each_member's_sign": {"agree": 4, "disagree": 0}, "on_each_pair's_order": {"agree": 2, "disagree": 0, "too_close_to_tell": 4}, "mean_difference": -4.43, "mean_absolute_difference_as_percent_of_the_mean_size": 1.3, "mean_absolute_difference_in_changes_between_members_as_percent_of_their_mean_size": 26.8}, "CCSD(T) against ωB97M-V": {"on_each_member's_sign": {"agree": 4, "disagree": 0}, "on_each_pair's_order": {"agree": 3, "disagree": 0, "too_close_to_tell": 3}, "mean_difference": -10.2, "mean_absolute_difference_as_percent_of_the_mean_size": 3.0, "mean_absolute_difference_in_changes_between_members_as_percent_of_their_mean_size": 40.0}}}, {"quantity": "the length of the bond that breaks, in Å", "methods_and_checks": ["Relaxed in PBE0-D3(BJ), in the DFT code. On 33 measured gas-phase bond lengths, PBE0-D3(BJ) is off by a mean of 0.009 Å (0.5%), and passes the marks that were set beforehand."], "members": [{"member": "AlH2(iBu) (Z = H)", "PBE0-D3(BJ)": 1.962}, {"member": "AlMe2(iBu) (Z = Me)", "PBE0-D3(BJ)": 1.966}, {"member": "Al(iBu)3 (Z = iBu, isobutyl)", "PBE0-D3(BJ)": 1.97}, {"member": "Al(iBu)Cl2 (Z = Cl)", "PBE0-D3(BJ)": 1.938}]}]}